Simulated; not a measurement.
{"formula": "U2SeS", "space_group": "R-3m", "property": "magnetic ground state among collinear orders", "method": {"name": "r²SCAN", "program": "dft", "known_error": "On compounds of Ce, Yb and the actinides in our tests, it told rightly whether a magnet has a net moment or is an antiferromagnet in 29 of 41, and gave moments to 30 of 43 that have no magnetic order. Its competing phases and elements may have used any of our builds. Put on one zero, their energies agreed within 0.13 meV per atom in nine of ten, but about one magnetic run in fifty ended in another state."}, "notes": ["The moments are spins alone, and a site's is that within a sphere whose radius is about 0.4 of its atom's shortest bond.", "The values with spin–orbit coupling rest on a further run, with no atom moved and the spins started along c. All the others leave it out. A small change in an actinide's spin doesn't show that the coupling matters little.", "A partly filled 5f shell has several states in r²SCAN, and a calculation can end in one that is up to 0.1 eV per atom above the lowest, with another gap and another ranking of the magnetic orders. In our tests, r²SCAN's volumes for metals with moments on uranium ran from 4% too small to 7% too large.", "The moments on uranium are the spins alone, without the orbital moment, which opposes the spin and is usually as large or larger. The real moments on uranium, and their order, may be quite different, and in many such metals they vanish.", "DFT can miss strong correlation in the 5f bands of uranium, so the real states at the Fermi level may be quite different.", "r²SCAN can give a metal moments that are too large, or that the real one lacks, and can choose the wrong order."], "caution": "Some of these results are doubtful; see the notes after them.", "structure": {"cell": {"a": 3.962, "c": 20.914}, "sites": [["U", "6c", 0, 0, 0.2439], ["Se", "3a", 0, 0, 0], ["S", "3b", 0, 0, 0.5]], "relaxed_in": "r²SCAN", "starting_structure": "a calculated one from the Alexandria database"}, "values": {"magnetic_order": "antiferromagnetic", "kind_of_order_is_decided_in_this_method": true, "net_moment_μB_per_formula_unit": 0.0, "site_moments_μB": {"U": [2.47, -2.47]}, "with_spin_orbit": {"sizes_of_spin_moments_μB": {"U": 2.27}}, "without_it_on_the_same_k_points": {"sizes_of_spin_moments_μB": {"U": 2.47}}, "list_of_orders": [{"order": "spins opposed in 1/3 of the U–U pairs at 3.84 Å, 1/3 at 4.22 Å, all at 5.61 Å and all at 5.87 Å", "energy_meV_per_magnetic_atom": -69}, {"order": "the ground state's order (spins opposed in all of the U–U pairs at 3.84 Å, all at 4.22 Å, all at 5.61 Å and all at 5.87 Å)", "energy_meV_per_magnetic_atom": -33}, {"order": "spins opposed in all of the U–U pairs at 3.84 Å, none at 4.22 Å, all at 5.61 Å and none at 5.87 Å", "energy_meV_per_magnetic_atom": -24}, {"order": "spins opposed in 2/3 of the U–U pairs at 3.84 Å, 2/3 at 4.22 Å, none at 5.61 Å and none at 5.87 Å", "energy_meV_per_magnetic_atom": -21}, {"order": "parallel spins", "energy_meV_per_magnetic_atom": 0}]}, "ground_state": {"method": "r²SCAN", "program": "dft", "energy_above_hull_meV_per_atom": 4}, "notes_on_the_results": {"notes": ["By their coarse meshes of k-points, the list's energies can be several meV off.", "Learned potentials relaxed some other structures of this formula and put them higher, and DFT didn't calculate them, so one may still be lower.", "Spins are opposed in 1/3 of the U–U pairs at 3.96 Å and in all at 4.38 Å. The spins form alternating (001) layers, 3.2 to 3.7 Å apart. The pairs that Se or S bridges at over 140° are U–S–U at 5.60 Å (180°), all opposed; and U–Se–U at 5.91 Å (180°), all opposed.", "This is the lowest state found from 15 collinear starts. The list's distances and energies, per U, are from rougher runs with fewer k-points, on one structure from earlier in the search, far from the final one. With the two compared states relaxed and with the full k-points, this state lies 11.2 meV per U below parallel spins. The order that is lowest in the list ends 9.0 meV per U above this one. The list leaves out further states, from −9.0 up.", "This order would keep the crystal's symmetry, but gains by a distortion that changes it, to which another order led.", "A distortion to a lower symmetry strains the crystal by up to 0.5%, which is averaged out in the structure that is given."]}}